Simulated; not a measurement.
{"formula": "TlSr2Al2F11", "space_group": "I4/mmm", "property": "effective masses", "method": {"name": "r²SCAN without spin–orbit coupling or phonons, as the bare bands' conductivity masses, averaged over each edge's carriers at 300 K", "program": "The DFT code and BoltzTraP2 26.3.1"}, "notes": ["A carrier's mass is the harmonic mean over directions.", "The distance to the next band is the least at one k-point, among the states within 0.1 eV of the edge.", "Spin–orbit coupling on its heavy atoms can change the masses markedly.", "Coordinates of k are in the reciprocal axes of the conventional cell.", "The remaining notes are on the crystal's structure and ground state.", "Without spin–orbit coupling, the gap in r²SCAN of a halide of Tl or Pb is typically about 10% too narrow.", "With spin–orbit coupling a gap in r²SCAN is usually too narrow, so it needn't be nearer the real one than the gap without."], "caution": "Some of these results are doubtful; see the notes after them.", "values": {"electron_mass_mₑ": 1.3, "electron_masses_by_direction_mₑ": {"in the ab plane": 0.88, "along c": 33}, "electron_density_of_states_mass_mₑ": 4.8, "effective_density_of_conduction_states_at_300_K_per_cm3": 2.7e+20, "conduction_bottom_at": "near k = (0.47, 0, 0)", "distance_to_the_next_conduction_band_eV": 0.93, "hole_mass_mₑ": 17, "hole_masses_by_direction_mₑ": {"in the ab plane": 14, "along c": 30}, "hole_density_of_states_mass_mₑ": 24, "effective_density_of_valence_states_at_300_K_per_cm3": 2.9e+21, "valence_top_at": "zone-boundary point k = (0.5, 0.5, 0.5)", "distance_to_the_next_valence_band_eV": 1.14}, "structure": {"cell": {"a": 5.658, "c": 14.346}, "sites": [["Tl", "2a", 0, 0, 0], ["Sr", "4d", 0, 0.5, 0.25], ["Al", "4e", 0, 0, 0.3754], ["F", "2b", 0, 0, 0.5], ["F", "4e", 0, 0, 0.2484], ["F", "16m", 0.2242, 0.2242, 0.3672]], "relaxed_in": "r²SCAN", "starting_structure": "a calculated one, made by putting other elements into a structure from the Materials Project or the Crystallography Open Database and relaxing it with the learned potential PET-OMat"}, "ground_state": {"method": "r²SCAN", "program": "dft", "energy_above_hull_meV_per_atom": 9, "magnetic_order": "none"}, "notes_on_the_results": {"on_the_method": {"known_error": "We have no test on bands as narrow as its holes', whose masses depend strongly on the functional, and whose real carriers often hop as small polarons."}}, "run_times": {"this_property": ["r²SCAN single point with band energies, 2 runs (16 atoms, 36 k-points): 10 s (bands at 27 k-points) and 11 s (bands at 2 k-points) on 4 vCPUs (Intel Xeon).", "r²SCAN single point with band energies, 4 runs (16 atoms, 36 k-points): from 9 s (bands at 166 k-points) to 51 s (bands at 320 k-points) on 16 vCPUs, summing to 96 s.", "BoltzTraP2, band interpolation and Boltzmann transport (16 atoms, 3 bands, 407 irreducible k-points): 4 s on 4 vCPUs (AMD EPYC).", "Together these used 27 vCPU-minutes."]}}